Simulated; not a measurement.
{"formula": "RbCoTiSe3", "space_group": "P2_1/m", "property": "magnetic ground state among collinear orders", "method": {"name": "r²SCAN", "program": "dft", "known_error": "On insulators without a U in our tests, it told rightly whether a magnet has a net moment or is an antiferromagnet in 124 of 135, missed measured ordered moments by 0.4 μB on average, and gave an order to 9 of 22 that really have none. Its competing phases and elements may have used any of our builds. Put on one zero, their energies agreed within 0.13 meV per atom in nine of ten, but about one magnetic run in fifty ended in another state."}, "notes": ["The moments are spins alone, and a site's is that within a sphere whose radius is about 0.4 of its atom's shortest bond.", "r²SCAN's large moments can open a gap in a chalcogenide or pnictide of Fe, Co or Ni that is really a metal, as FeSe is, though a real gap may also be over twice as wide.", "r²SCAN puts the magnetic metals Cr, Fe and Co too low in energy beside many of their compounds, so this crystal's energy above the hull may be too high."], "caution": "Some of these results are doubtful; see the notes after them.", "structure": {"cell": {"a": 8.902, "b": 3.745, "c": 9.779, "beta": 115.22}, "sites": [["Rb", "2e", 0.239, 0.25, 0.2552], ["Co", "2e", 0.0791, 0.25, 0.608], ["Ti", "2e", 0.6917, 0.25, 0.1635], ["Se", "2e", 0.1218, 0.25, 0.864], ["Se", "2e", 0.5246, 0.25, 0.8643], ["Se", "2e", 0.7779, 0.25, 0.4457]], "relaxed_in": "r²SCAN", "starting_structure": "a calculated one from the Alexandria database"}, "values": {"magnetic_order": "antiferromagnetic", "kind_of_order_is_decided_in_this_method": true, "net_moment_μB_per_formula_unit": 0.0, "site_moments_μB": {"Co": [1.85, -1.85], "Ti": [0.19, -0.19]}, "list_of_orders": [{"order": "spins opposed in half of the Co–Co pairs at 2.56 Å, half at 8.40 Å and half at 8.75 Å", "energy_meV_per_magnetic_atom": -22}, {"order": "spins opposed in all of the Co–Co pairs at 2.56 Å, none at 8.40 Å and all at 8.75 Å", "energy_meV_per_magnetic_atom": -20}, {"order": "spins opposed in all of the Co–Co pairs at 2.56 Å, none at 8.40 Å and none at 8.75 Å", "energy_meV_per_magnetic_atom": -19.8}, {"order": "the ground state's order (spins opposed in all of the Co–Co pairs at 2.56 Å, all at 8.40 Å and all at 8.75 Å)", "energy_meV_per_magnetic_atom": -19.5}, {"order": "parallel spins", "energy_meV_per_magnetic_atom": 0}]}, "ground_state": {"method": "r²SCAN", "program": "dft", "energy_above_hull_meV_per_atom": 2}, "notes_on_the_results": {"notes": ["By their coarse meshes of k-points, the list's energies can be several meV off.", "Spins are opposed in all of the Co–Co pairs at 2.72 Å and in none at 3.75 Å. The spins form alternating (001) layers, 1.9 to 6.9 Å apart.", "This is the lowest state found from ten collinear starts. The list's distances and energies, per Co, are from rougher runs with fewer k-points, on the structure relaxed from parallel spins. With the two compared states relaxed and with the full k-points, this state lies 60 meV per Co below parallel spins. The order that is lowest in the list ends 1.2 meV per Co above this one. The list leaves out further states, from −19.4 up. In the list, the state at 0 is a metal.", "By our own fit to the orders' energies, the couplings compete. So a non-collinear order, which this search leaves out, may be lower.", "This order ends lower than in the list, after a relaxation that strains the crystal by up to 1.2% and shifts atoms by up to 0.12 Å."]}}